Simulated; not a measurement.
{"formula": "Sr2PdCuIn4", "space_group": "Amm2", "property": "electric field gradients and quadrupole couplings", "method": {"name": "r²SCAN", "program": "our DFT code", "known_error": "In our tests on 74 crystals, 83 quadrupole couplings of various elements lay typically 10% from the measured ones, and within 25% four times in five, though small ones can be far off."}, "notes": ["The gradients are for atoms at rest. Vzz is the tensor's principal value of largest size. A coupling is the size of eQVzz/h, for the isotope's tabulated quadrupole moment Q (Stone, IAEA, INDC(NDS)-0833, 2021). A site's number counts its element's sites in the structure's order.", "Spin–orbit coupling is left out, which can move the gradients at and beside In. In our tests it moved some heavy elements' by next to nothing, and Bi's in Bi₂Se₃ by over half.", "The gradient at Pd is what is left of large parts that cancel. In our repeats of gradients over 0.3 × 10²¹ V/m² that passed our other checks, our DFT code's and VASP's sizes differed by over a quarter at 3 of 36 sites of Pd and 12 of 55 of Pt."], "caution": "Some of these results are doubtful; see the notes after them.", "structure": {"cell": {"a": 7.804, "b": 4.466, "c": 11.335}, "sites": [["Sr", "2a", 0, 0, 0], ["Sr", "2b", 0.5, 0, 0.1126], ["Pd", "2a", 0, 0, 0.2775], ["Cu", "2b", 0.5, 0, 0.8318], ["In", "4c", 0.1989, 0, 0.7139], ["In", "4c", 0.3085, 0, 0.4008]], "relaxed_in": "r²SCAN", "starting_structure": "a calculated one from the Open Quantum Materials Database"}, "values": {"sites": {"Sr1": {"Vzz_1e21_V_per_m2": 4.66, "asymmetry": 0.89, "isotope": "87Sr", "quadrupole_coupling_size_MHz": 34.3, "highest_NQR_line_MHz": 5.33}, "Sr2": {"Vzz_1e21_V_per_m2": 4.56, "asymmetry": 0.45, "isotope": "87Sr", "quadrupole_coupling_size_MHz": 33.6, "highest_NQR_line_MHz": 5.51}, "Pd": {"Vzz_1e21_V_per_m2": 5.11, "asymmetry": 0.39, "isotope": "105Pd", "quadrupole_coupling_size_MHz": 81.5, "highest_NQR_line_MHz": 23.8}, "Cu": {"Vzz_1e21_V_per_m2": -1.57, "asymmetry": 0.62, "Vzz_axis": "along b", "isotope": "63Cu", "quadrupole_coupling_size_MHz": 8.37, "highest_NQR_line_MHz": 4.44}, "In1": {"Vzz_1e21_V_per_m2": 9.9, "asymmetry": 0.46, "isotope": "115In", "quadrupole_coupling_size_MHz": 185, "highest_NQR_line_MHz": 30.3}, "In2": {"Vzz_1e21_V_per_m2": 8.08, "asymmetry": 0.51, "isotope": "115In", "quadrupole_coupling_size_MHz": 151, "highest_NQR_line_MHz": 24.6}}}, "ground_state": {"method": "r²SCAN", "program": "our DFT code", "energy_above_hull_meV_per_atom": 37, "magnetic_order": "none"}, "notes_on_the_results": {"notes": ["By Löwdin's projections, Cu's d orbitals hold 9.74 electrons, and dxy + dx²−y² − (dxz + dyz)/2 − dz² is 0.00, with z along the axis of Vzz. These counts move charge from anions to cations, so they compare only between sites with like neighbours, and to about 0.03 electron. A positive imbalance makes Vzz more positive, but uneven p orbitals, which aren't counted, often outweigh it.", "At Sr1, Sr2, Pd, In1 and In2, a coarser mesh of k-points may change the gradient by up to a quarter, or by 0.04 × 10²¹ V/m² where it is small.", "Where the asymmetry is near 1, Vzz's sign and axis say little."]}, "run_times": {"this_property": ["Our DFT code, r²SCAN single point with electric field gradients, 2 runs (8 atoms): 22 s (960 k-points) and 35 s (2,160 k-points) on 16 vCPUs (AMD EPYC).", "Our DFT code, r²SCAN single point (8 atoms, 540 k-points): 54 s on 4 vCPUs (AMD EPYC).", "Together these used 19 vCPU-minutes."]}}